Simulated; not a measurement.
{"formula": "LiCuF3", "space_group": "Cc", "property": "relaxed structure and formation energy", "method": {"name": "r²SCAN+U (U = 3 eV on Cu)", "program": "dft", "known_error": "On oxides, oxysalts and halides of mono- and divalent Cu in our tests, each left out of the fit of its elements' energies, it missed measured formation enthalpies by 0.02 eV per atom on average. Its competing phases and elements may have used any of our builds. Put on one zero, their energies agreed within 0.13 meV per atom in nine of ten, but about one magnetic run in fifty ended in another state."}, "notes": ["A learned potential took the relaxation's first steps, and DFT finished it. No distortion of lower symmetry was looked for, except any that an order of spins or orbitals brings, so the crystal may be unstable against one.", "The hull is built from a list of measured and predicted phases of these elements, in the same method. Most of those were relaxed by a learned potential and then loosely by DFT, which in a few left the potential's cell as it was.", "The energies of the metals with a U, and of O₂, F₂ and Cl₂, each have a shift that is fitted to measured formation enthalpies.", "A label such as F1 counts that element's sites, in the structure's order.", "The formation energy is relative to bcc Li, Cu's fitted energy and F₂'s fitted energy.", "Its gap is called direct or indirect in the zone of the magnetic cell, which is twice as large as the crystal's primitive cell and folds its bands.", "In our tests on five chlorides and bromides, the gap in r²SCAN with a U was up to 1.5 eV too narrow. We have tested no fluoride, whose gap may be several eV too narrow.", "r²SCAN+U can choose the wrong magnetic order, or give one to a crystal that really has none.", "With a U, an order of the d orbitals can distort a crystal far more than it really does."], "caution": "Some of these results are doubtful; see the notes after them.", "values": {"formation_energy_eV_per_atom": -2.386, "energy_above_hull_meV_per_atom": 14, "band_gap_eV": 2.94, "gap_is_direct": false, "least_direct_gap_eV": 2.97, "density_g_per_cm3": 4.1, "volume_Å3_per_atom": 10.33, "magnetic_order": "antiferromagnetic", "kind_of_order_is_decided_in_this_method": true, "net_moment_μB_per_formula_unit": 0.0, "dimensions_of_bonding": 3, "is_polar": true, "nearest_neighbours_Å": {"Cu–F": 1.88, "Li–F": 1.91}, "neighbours": {"Li": "6 F (5 at 1.91 to 2.14 and 1 at 2.41 Å) [LiF₆ octahedron, uneven bonds, angles 70 to 109°]", "Cu": "6 F (4 at 1.88 to 1.98 and 2 at 2.23 to 2.25 Å) [CuF₆ octahedron, uneven bonds, angles 82 to 98°]", "F1": "2 Cu at 1.91 and 2.23 Å and 2 Li at 1.91 and 2.14 Å", "F2": "2 Cu at 1.88 and 2.25 Å and 2 Li at 1.91 and 2.12 Å", "F3": "2 Li at 1.93 and 2.41 Å and 2 Cu at 1.96 and 1.98 Å"}, "shortest_distances_of_other_pairs_Å": {"Li–Cu": 2.85, "Cu–Cu": 3.6, "Li–Li": 3.61}, "lowest_mixture_of_other_formulas": [{"formula": "CuF2", "space_group": "P2_1/c", "share_of_atoms": 0.6, "formation_energy_eV_per_atom": -1.878, "structure_is_from": "the Materials Project"}, {"formula": "LiF", "space_group": "Fm-3m", "share_of_atoms": 0.4, "formation_energy_eV_per_atom": -3.182, "structure_is_from": "the Materials Project"}], "energy_above_that_mixture_meV_per_atom": 14}, "structure": {"cell": {"a": 8.855, "b": 5.028, "c": 5.718, "beta": 125.73}, "sites": [["Li", "4a", 0, 0.239, 0], ["Cu", "4a", 0.1977, 0.2533, 0.6106], ["F", "4a", 0.1061, 0.0371, 0.8473], ["F", "4a", 0.2599, 0.4211, 0.3102], ["F", "4a", 0.4462, 0.0929, 0.8394]], "relaxed_in": "r²SCAN+U (U = 3 eV on Cu)", "before_relaxation": {"source": "a calculated one from the Alexandria database", "space_group": "R3c", "cell": {"a": 5.121, "c": 14.033}, "sites": [["Li", "6a", 0, 0, 0], ["Cu", "6a", 0, 0, 0.2025], ["F", "18b", 0.0297, 0.3527, 0.2762]]}}, "notes_on_the_results": {"notes": ["The crystal's relaxation began in space group R3c with 10 atoms in the primitive cell, and didn't keep that symmetry.", "Through its 6 F, Li shares a face with 1 Cu, edges with 3 Cu, and corners with 6 Li (Li–F–Li 127 to 135°) and 3 Cu. Through its 6 F, Cu shares a face with 1 Li, edges with 3 Li, and corners with 3 Li and 6 Cu (Cu–F–Cu 132 to 136°).", "Another structure of this formula, one from the Materials Project in space group P2_1/c, lies 8 meV per atom above the crystal.", "Occupations of the d shells' natural orbitals, out of 1 for each spin, with U = 3 eV on Cu: Cu, majority 1.00 × 3, 0.99 × 2 and minority 1.00 × 3, 0.99, 0.21.", "The electrons with a U may settle in several states, and this is the lowest that a search found in this cell. The orbitals with a U have less symmetry than the starting structure, and the atoms were free to follow."]}, "run_times": {"relaxation_and_ground_state": ["The learned potential PET-MAD, first guess at the structure, which DFT may not use (10 atoms): 22 s on 4 vCPUs (Intel Xeon).", "r²SCAN+U single point (10 atoms, 108 k-points, spin-polarised): 28 s on 4 vCPUs (Intel Xeon).", "r²SCAN+U search for the lowest filling of the orbitals, 3 runs (spin-polarised, light settings): from 28 s (20 atoms, 18 k-points) to 87 s (10 atoms, 3×3×3 k-mesh) on 4 vCPUs (Intel Xeon), summing to 2.6 min.", "r²SCAN+U single point, 17 runs: from 12 s (10 atoms, 100 k-points, light settings) to 54 s (10 atoms, 108 k-points, spin-polarised) on 4 vCPUs (Intel Xeon), summing to 7.7 min.", "r²SCAN+U single point, 8 runs (spin-polarised): from 10 s (20 atoms, 64 k-points, light settings) to 24 s (20 atoms, 192 k-points) on 16 vCPUs, summing to 1.9 min.", "r²SCAN+U relaxation (10 atoms, 108 k-points, spin-polarised, 10 steps): 66 s on 4 vCPUs (Intel Xeon).", "r²SCAN+U relaxation, 3 runs (spin-polarised): from 13 s (10 atoms, 105 k-points, 2 steps) to 56 s (20 atoms, 192 k-points, 7 steps) on 16 vCPUs (Intel Xeon), summing to 84 s.", "r²SCAN+U single point with band energies, 2 runs (20 atoms, 192 k-points, spin-polarised): 31 s (bands at 19 k-points) and 56 s (bands at 95 k-points) on 16 vCPUs (Intel Xeon).", "Together these used 2.1 vCPU-hours."]}}